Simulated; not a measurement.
{"material": "amorphous Ge₄₅Se₅₅", "family": "infrared chalcogenide glasses", "design": {"base": "Ge", "second": "Se", "second_percent": 55, "third": null, "third_percent": 0, "fourth": null, "fourth_percent": 0}, "nominal_atomic_percent": {"Ge": 45.0, "Se": 55.0}, "method": "A learned potential (a NEP) cooled 6 melts of about 100 atoms (starting temperature 1200 K) at 0.7 K/ps, under 0.3 GPa, and another, PET-MAD, annealed them. r²SCAN+rVV10 then relaxed each glass's atoms and volume at 0 K. The melts were cooled under a load, which was chosen to bring six trial glasses near their measured densities. So fast a quench leaves more disorder than a real glass has, and the composition may really crystallise or unmix. VASP then calculated the cells in r²SCAN+rVV10 at one k-point, without spin. A cell counts as relaxed if no force is over 0.15 eV/Å. A learned potential proposes how the ions follow a strain or a field, and directions in which it slides are pinned. That can leave one cell's modulus a fifth too high. The moduli are Voigt's averages, an upper bound. Neighbours are counted within 0.4 Å of the sum of their covalent radii but not across four-membered rings, and their means are over the atoms. The mean bond length averages each kind of bond's median. The formation energy is from the elements' crystals and molecules, whose runs had their own cutoff and k-meshes, with no correction. The electrons' responses are plain r²SCAN's. The spectrum is of independent electrons on a finer mesh, with the empty bands raised by HSE06's shift. Tauc's line is fitted where α is 100,000 to 400,000 per cm. The index is at 1550 nm, from that spectrum alone. The index leaves out the defects' absorption, below the Tauc gap or under 0.25 eV in r²SCAN. A nearly gapless cell's index can be a fifth from the others'.", "check_against_measurements": {"summary": "Against measurements on chalcogenide films and glasses, this method's mean error, and its root-mean-square error in a change, were: density 3% low and 4% (32 cases, and 1 with no value); Young's modulus 14% low and 20% (32 cases); index 7% high and 11% (18 cases); dielectric constant κ 4% high and 24% (8 cases, and 2 with no value); Tauc gap 22% low and 29% (27 cases). Over amorphous materials of all sorts, they were 1% high and 2% for 50 bond lengths, and 1% high and 13% for 53 coordination numbers. Between like materials the Tauc gap did no better than predicting no change. There were too few cases to judge dielectric constant κ. No formation energy or thermal conductivity was compared.", "properties": {"density": {"bar": "met", "least_change_taken_as_resolved": "10%"}, "Young's modulus": {"bar": "missed, with an error in a change of 20%, against a bar of 13% and 44% for predicting no change", "least_change_taken_as_resolved": "22%"}, "refractive index": {"bar": "missed, with an error in a change of 11%, against a bar of 3.5% and 22% for predicting no change", "least_change_taken_as_resolved": "13%"}, "mean bond length": {"bar": "missed, with an error in a change of 2.7% among films, against a bar of 2% and 22% for predicting no change", "least_change_taken_as_resolved": "4%"}, "mean coordination number": {"bar": "missed, with an error in a change of 13% (15% among films), against a bar of 10% and 69% for predicting no change", "least_change_taken_as_resolved": "17%"}}, "failed": {"Tauc gap, between like materials": "an error in a change of 29%, against a bar of 9% and 24% for predicting no change"}}, "remarks": ["Tauc's line is fitted to the cells' mean r²SCAN spectrum of independent electrons, raised by that much, where α is 100,000 to 400,000 cm⁻¹."], "density_g_per_cm3": {"mean": 4.62, "standard_error": 0.023, "cells": 6}, "youngs_modulus_gpa": {"mean": 24.748, "standard_error": 1.101, "cells": 6}, "refractive_index": {"mean": 3.099, "standard_error": 0.029, "cells": 4}, "static_dielectric_constant": {"mean": 18.364, "standard_error": 1.344, "cells": 4}, "tauc_gap_ev": {"mean": 1.141, "standard_error": 0.031, "cells": 4}, "mean_coordination": {"mean": 2.893, "standard_error": 0.007, "cells": 6}, "mean_bond_length_angstrom": {"mean": 2.466, "standard_error": 0.006, "cells": 6}, "formation_energy_ev_per_atom": {"mean": -0.15, "standard_error": 0.003, "cells": 6}, "reuss_lower_bound_on_youngs_modulus_gpa": 21.793, "neighbours": {"Ge": {"Ge": {"number": 0.674, "median_distance_angstrom": 2.555}, "Se": {"number": 2.878, "median_distance_angstrom": 2.456}}, "Se": {"Ge": {"number": 2.355, "median_distance_angstrom": 2.456}}}, "spectrum": {"note": "Near and below the gap it includes the defect states that so fast a quench leaves.", "photon_energy_ev": [0.1, 0.6, 1.1, 1.6, 2.1, 2.6, 3.1, 3.6, 4.1], "epsilon_2": [0.0, 0.068, 0.56, 2.141, 4.179, 6.352, 7.954, 9.39, 10.482]}, "notes_on_the_results": {"remarks": ["HSE06's highest filled and lowest empty levels at Γ, which may be a defect's, lie 0.75, 1.29, 1.33, 1.36 eV apart in the cells. It puts the six levels on each side of the gap 0.41 eV further apart, on average, than r²SCAN does.", "The cells' own indices are 3.182, 3.051, 3.074, 3.090, and those cells' mean density is 4.602 g/cm³."]}, "run_times": ["melt and quench on a learned NEP in LAMMPS, and an anneal on PET-MAD-S 1.6, 6 runs (100 atoms): 1,079 to 1,331 s each on 4 vCPUs (AMD EPYC).", "r²SCAN+rVV10 relaxation in VASP, 6 runs (100 atoms): 503 to 669 s each on 16 vCPUs (AMD EPYC, Intel Xeon).", "r²SCAN response to a field in VASP, 4 runs (100 atoms): 1,358 to 2,165 s each on 16 vCPUs (AMD EPYC, Intel Xeon).", "r²SCAN+rVV10 force constants in VASP, 4 runs (100 atoms): 426 to 824 s each on 16 vCPUs (AMD EPYC, Intel Xeon).", "r²SCAN+rVV10 elastic constants in VASP, 6 runs (100 atoms): 595 to 1,109 s each on 16 vCPUs (AMD EPYC).", "HSE06 levels in VASP, 4 runs (100 atoms): 145 to 193 s each on 16 vCPUs (AMD EPYC).", "r²SCAN optical spectrum in VASP, 4 runs (100 atoms): 332 to 570 s each on 16 vCPUs (AMD EPYC)."]}